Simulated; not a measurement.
{"reaction": "[Co(H₂O)₆]²⁺ + CH₃O₃S⁻ ⇌ [Co(CH₃O₃S)(H₂O)₅]⁺ + H₂O", "what": "Binding of CH₃O₃S⁻, to give Co(II) with 1 × methanesulfonate, at a net charge of +1", "ligand": {"name": "methanesulfonate", "as_a_neutral_molecule": "CH₄O₃S", "SMILES_without_its_movable_protons,_and_with_its_donors_numbered": "[O-:1]S(C)(=[O:2])=[O:3]"}, "about": "An equilibrium in water at 25 °C and infinite dilution, of the sort that decides what wet etches, cleans and polishes dissolve and keep in solution. A complex here has one central atom, and is given in its lowest form found, with whatever number of bound waters that has. Ions and ligands are crossed to fill series, so many of these species would really precipitate, polymerise or react further, or form too slowly to be seen, and none of that is considered.", "series": ["Binding of CH₃O₃S⁻, to give M(II) with 1 × methanesulfonate, at a net charge of +1", "Binding of L, with a charge of −1, to give Co(II) with 1 × L, at a net charge of +1", "Binding of CH₃O₃S⁻, to give Co(II) with n × methanesulfonate, at a net charge of +2 − n"], "method": {"solvent": "There are two models of the water, both inside a continuum. The fuller one gives each solute 12 explicit outer waters, beyond any that are bound to its centre. The other has no outer waters. The continuum has no hydrogen bonds, and hydrates small or highly charged ions too weakly, so without outer waters a reaction that neutralises charge is often too favourable by many powers of ten.", "structures": "The learned potential OrbMol-v2, with a cheap continuum and corrections from DFT, searched the number of bound waters, the donors, the protons' places, the shape and the conformation. The lowest forms were then relaxed in B3LYP-D4 by PySCF, in C-PCM water with SMD's radii, with def2-SVP on H to F, def2-TZVP on heavier atoms (less the main groups' f functions), and diffuse functions on N, chalcogens and halogens. They were ranked by their free energy in ωB97M-V, the main method, less 8 kJ/mol for each bound water, which is our estimate of its gain from outer waters. The lowest was given outer waters, as were any close second and any likely form with one or two more bound waters, which may last only among outer ones. The lowest of those was then taken, by that method and the potential's vibrations, or by DFT's own where those were in doubt. It's used in every method. The model with no outer waters uses the form from which that cluster was begun, which needn't be its own lowest. Except under its clusters, a species is described below as it is with no outer waters.", "outer_waters": "The learned potential searched about 250 arrangements of the outer waters on that form, and B3LYP-D4 relaxed the whole of the likeliest cluster in which the solute keeps its protons and ligands. Its vibrations are from one-sided differences of DFT's forces, less the potential's estimate of their anharmonic error. A solute X has the chemical potential of X(H₂O)₁₂, less that of (H₂O)₁₂ at a twelfth of the liquid's concentration. One minimum so stands for the liquid's many arrangements. Bound waters may come off as it relaxes, which leaves more than 12 outer ones, and those further ones are subtracted at water's own chemical potential. The solute's conformation isn't searched again among the waters, so it may keep an inner hydrogen bond that they would really open. A free ligand, or an ion with only water's ligands, usually has the mean of two or three independent searches. Any CCSD(T) value with outer waters is ωB97M-V's, plus what CCSD(T) changes in the reaction without them, in which each proton is for this counted as H₃O⁺ less H₂O. There is none if a species has another form among the waters.", "free_energies": "All methods share the terms for nuclear motion: a rigid rotor with B3LYP-D4's unscaled harmonic vibrations, from differences of its forces, with Grimme's free-rotor entropy for modes under about 100 cm⁻¹. Small imaginary wavenumbers, which waters' nearly free turns often give, count as real. The terms include the spin's multiplicity and the symmetry number, which for a complex and its clusters is that of its donors on the nearest ideal polyhedron, halved if it's chiral and its ligand isn't. A linear complex has the whole molecule's, if that is larger. Other forms, conformers and orbital degeneracy aren't counted. Solutes are at 1 mol/L, and water is the pure liquid.", "energies": "Final energies are single points by PySCF, in the def2-TZVPD basis with density fitting, in SMD's continuum of water at 25 °C, with SMD18's radii for Br and I and at least 2 Å for each metal. Elements past Kr have def2's scalar-relativistic core potentials, and there is no other relativity, no spin–orbit coupling and no counterpoise correction. The second continuum is C-PCM, with 1.2 times the van der Waals radii (1.32 Å for H, and at least 2.4 Å for metals) and no surface tensions. The values in a vacuum are on the same structures. There most ions with two or more negative charges don't bind their last electrons, which only the basis holds in. Open shells are unrestricted. Several fillings of the centre's open shell were tried where its levels lie close.", "water": "With outer waters, a water molecule's chemical potential is the step from (H₂O)₁₂ to (H₂O)₁₃, by the means of about 16 searches of each. Without them, it's that of one molecule in the continuum, at 55.34 mol/L.", "properties": "Charges, spins and Wiberg's bond orders are of ωB97M-V's orbitals in SMD, in intrinsic atomic orbitals that are built on the free atoms' Hartree–Fock orbitals. The frontier levels are that calculation's too, where the lowest empty one is often a diffuse state, and the dipole is about the centre of mass.", "tests": "Of 464 species that were searched again with twice the starts, 13 came out over 14 kJ/mol lower with outer waters, which is 2.5 powers of ten in a constant, and 13 as much higher. The largest fall was 25 kJ/mol. Of 925 searches of outer waters on ions that had several, 1 ended over 25 kJ/mol above their middle one, or the lower of two. Such a stray is left out, but wouldn't be noticed in a complex with a ligand, which nearly always has only one. In 189 reactions with no outer waters, ωB97M-V/def2-QZVPPD was 2.9 kJ/mol from the main method on average (4.2% of their free energies' mean size). In 189 reactions with no outer waters, ωB97M-V by Psi4 was 0.9 kJ/mol from the main method on average (1.3% of their free energies' mean size).", "runs": "The runs below include those on rival forms, whose warnings needn't apply to the forms that are used."}, "results": [{"model": "with 12 outer waters", "equation": "[Co(H₂O)₆]²⁺ + CH₃O₃S⁻ ⇌ [Co(CH₃O₃S)(H₂O)₅]⁺ + H₂O", "known_error": "Against 553 binding constants that were measured, or follow from measured constants, ωB97M-V's values with 12 outer waters were 2.5 powers of ten off on average (50% of their mean size), with a mean error of +1.8. The other methods' average misses were: PBE0-D3(BJ) 3.3, r²SCAN-D4 2.9, CCSD(T) 2.5 (on 131). Between like-charged cases that differ only in the ion or the ligand, the 2741 changes were off by 67% of their measured mean size, and 92% of the 1754 of a power of ten or more had the right sign. Within one oxidation state, the 2708 changes were off by 67% of their measured mean size, and 92% of the 1736 of a power of ten or more had the right sign. The check of ωB97M-V, whose marks were 2 powers of ten, 50% and 85%, was missed. For the 270 with a ligand that we class, like this one, as binding by one donor, the mean error was +0.3, with a standard deviation of 1.9. For the 137 with this case's charges, the mean error was +1.3, with a standard deviation of 2.0. For the 52 with this ion, the mean error was +2.8, with a standard deviation of 2.4. Too few have this ligand to give an error for those.", "scatter": "Independent searches of one solute's outer waters scatter by about 6 kJ/mol, which here is a standard deviation of about 1.3 in the value.", "log₁₀ K of binding": {"ωB97M-V": 3.0, "PBE0-D3(BJ)": 3.1, "r²SCAN-D4": 3.0}, "agreement": "The 3 methods agree in sign, and span 0.1, or 3% of ωB97M-V's value. They share the structures and the model of the water, whose errors aren't in that spread."}, {"model": "with no outer waters", "equation": "[Co(H₂O)₆]²⁺ + CH₃O₃S⁻ ⇌ [Co(CH₃O₃S)(H₂O)₅]⁺ + H₂O", "known_error": "Against 553 binding constants that were measured, or follow from measured constants, ωB97M-V's values with no outer waters were 9.3 powers of ten off on average (185% of their mean size), with a mean error of +9.3. The other methods' average misses were: PBE0-D3(BJ) 10.0, r²SCAN-D4 10.1, LC-ωPBE-D3(BJ) 10.4, CCSD(T) 9.1 (on 188). Between like-charged cases that differ only in the ion or the ligand, the 2741 changes were off by 121% of their measured mean size, and 93% of the 1754 of a power of ten or more had the right sign. Within one oxidation state, the 2708 changes were off by 120% of their measured mean size, and 93% of the 1736 of a power of ten or more had the right sign. The check of ωB97M-V, whose marks were 2 powers of ten, 50% and 85%, was missed. For the 270 with a ligand that we class, like this one, as binding by one donor, the mean error was +6.9, with a standard deviation of 5.1. For the 137 with this case's charges, the mean error was +7.7, with a standard deviation of 4.2. For the 52 with this ion, the mean error was +7.8, with a standard deviation of 5.1. Too few have this ligand to give an error for those.", "log₁₀ K of binding": {"ωB97M-V": 2.4, "PBE0-D3(BJ)": 2.7, "r²SCAN-D4": 2.9, "LC-ωPBE-D3(BJ)": 2.4}, "agreement": "The 4 methods agree in sign, and span 0.5, or 21% of ωB97M-V's value. They share the structures and the model of the water, whose errors aren't in that spread.", "in_another_continuum": {"ωB97M-V in C-PCM": 6.2}}], "free_energy's_parts_kJ_per_mol": {"ωB97M-V energy in a vacuum": -853.9, "ωB97M-V SMD solvation": 817.8, "B3LYP-D4 nuclear motion, with spin and symmetry": 22.2, "total with no outer waters": -13.9, "ωB97M-V change to the model with outer waters": -3.0, "total with 12 outer waters": -16.8}, "species": [{"species": "[Co(H₂O)₆]²⁺", "spin": "quartet", "spins_tried": ["quartet"], "ωB97M-V_⟨S²⟩": 3.754, "coordination_number": 6, "shape": "octahedral", "bonds_to_the_centre": [{"donor": "H₂O", "B3LYP-D4_lengths_Å": [2.112, 2.113, 2.113, 2.126, 2.126, 2.126], "ωB97M-V_bond_orders": [0.16, 0.16, 0.16, 0.16, 0.16, 0.16]}], "ωB97M-V_charges_e": {"Co": 1.44, "H₂O, on average": 0.09}, "ωB97M-V_spin_on_the_centre": 2.8, "most_positive_proton": {"on": "O", "ωB97M-V_charge_e": 0.436, "B3LYP-D4_bond_length_Å": 0.971}, "ωB97M-V_levels_eV": {"highest filled": -10.672, "lowest empty": 0.311}, "ωB97M-V_dipole_D": 8.37, "ωB97M-V_SMD_solvation_energy_kJ_per_mol": -928.8, "B3LYP-D4_zero_point_energy_kJ_per_mol": 384.8, "B3LYP-D4_symmetric_stretch_of_the_bonds_to_the_centre_cm⁻¹": 346, "symmetry_number": 24, "searched": {"relaxations by the learned potential": 396, "constitutions ranked by DFT": 13, "forms that DFT began to relax": 12}, "other_forms": [{"form": "[Co(H₂O)₅]²⁺", "spin": "quartet", "shape": "trigonal bipyramidal", "donors": {"H₂O": 5}, "free_energy_above_it_with_no_outer_waters_kJ_per_mol": {"ωB97M-V": 27.5, "PBE0-D3(BJ)": 23.6, "r²SCAN-D4": 29.8, "LC-ωPBE-D3(BJ)": 21.7}}], "its_clusters_with_outer_waters": [{"hydrogen_bonds_given_to_the_outer_waters": 12, "hydrogen_bonds_taken_from_them": 6, "ωB97M-V_charge_on_them_e": 0.52, "B3LYP-D4_bonds_to_the_centre_Å": {"H₂O": [2.138, 2.142, 2.143, 2.153, 2.156, 2.156]}, "ωB97M-V_chemical_potential_less_that_with_no_outer_waters_kJ_per_mol": -12.3}, {"hydrogen_bonds_given_to_the_outer_waters": 12, "hydrogen_bonds_taken_from_them": 3, "ωB97M-V_charge_on_them_e": 0.63, "B3LYP-D4_bonds_to_the_centre_Å": {"H₂O": [2.072, 2.134, 2.137, 2.148, 2.15, 2.172]}, "ωB97M-V_chemical_potential_less_that_with_no_outer_waters_kJ_per_mol": -23.4}, {"hydrogen_bonds_given_to_the_outer_waters": 12, "hydrogen_bonds_taken_from_them": 4, "ωB97M-V_charge_on_them_e": 0.59, "B3LYP-D4_bonds_to_the_centre_Å": {"H₂O": [2.073, 2.13, 2.151, 2.156, 2.162, 2.167]}, "ωB97M-V_chemical_potential_less_that_with_no_outer_waters_kJ_per_mol": -14.9}]}, {"species": "CH₃O₃S⁻", "spin": "singlet", "ωB97M-V_most_negative_donor's_charge_e": -1.08, "ωB97M-V_levels_eV": {"highest filled": -9.793, "lowest empty": 1.113}, "ωB97M-V_dipole_D": 5.96, "ωB97M-V_SMD_solvation_energy_kJ_per_mol": -288.1, "B3LYP-D4_zero_point_energy_kJ_per_mol": 131.2, "symmetry_number": 3, "searched": {"relaxations by the learned potential": 132, "constitutions ranked by DFT": 1, "forms that DFT began to relax": 1}, "its_clusters_with_outer_waters": [{"hydrogen_bonds_given_to_the_outer_waters": 0, "hydrogen_bonds_taken_from_them": 5, "ωB97M-V_charge_on_them_e": -0.29, "ωB97M-V_chemical_potential_less_that_with_no_outer_waters_kJ_per_mol": 7.9}, {"hydrogen_bonds_given_to_the_outer_waters": 0, "hydrogen_bonds_taken_from_them": 7, "ωB97M-V_charge_on_them_e": -0.35, "ωB97M-V_chemical_potential_less_that_with_no_outer_waters_kJ_per_mol": 8.9}, {"hydrogen_bonds_given_to_the_outer_waters": 0, "hydrogen_bonds_taken_from_them": 5, "ωB97M-V_charge_on_them_e": -0.28, "ωB97M-V_chemical_potential_less_that_with_no_outer_waters_kJ_per_mol": 6.8}]}, {"species": "[Co(CH₃O₃S)(H₂O)₅]⁺", "spin": "quartet", "spins_tried": ["quartet"], "ωB97M-V_⟨S²⟩": 3.754, "coordination_number": 6, "shape": "octahedral", "opposite_each_other": ["H₂O and H₂O", "H₂O and H₂O", "H₂O and sulfuryl O of CH₃O₃S"], "bonds_to_the_centre": [{"donor": "sulfuryl O of CH₃O₃S", "B3LYP-D4_lengths_Å": [2.118], "ωB97M-V_bond_orders": [0.17]}, {"donor": "H₂O", "B3LYP-D4_lengths_Å": [2.117, 2.12, 2.123, 2.126, 2.128], "ωB97M-V_bond_orders": [0.16, 0.16, 0.16, 0.16, 0.16]}], "ωB97M-V_charges_e": {"Co": 1.43, "CH₃O₃S": -0.78, "H₂O, on average": 0.07}, "ωB97M-V_spin_on_the_centre": 2.8, "most_positive_proton": {"on": "O", "ωB97M-V_charge_e": 0.436, "B3LYP-D4_bond_length_Å": 0.971}, "ωB97M-V_levels_eV": {"highest filled": -10.362, "lowest empty": 0.461}, "ωB97M-V_dipole_D": 15.41, "ωB97M-V_SMD_solvation_energy_kJ_per_mol": -368.3, "B3LYP-D4_zero_point_energy_kJ_per_mol": 460.6, "symmetry_number": 4, "searched": {"relaxations by the learned potential": 176, "constitutions ranked by DFT": 10, "forms that DFT began to relax": 9}, "other_forms": [{"form": "[Co(CH₃O₃S)(H₂O)₄]⁺", "spin": "quartet", "shape": "octahedral", "donors": {"sulfuryl O of CH₃O₃S": 2, "H₂O": 4}, "free_energy_above_it_with_no_outer_waters_kJ_per_mol": {"ωB97M-V": 14.4, "PBE0-D3(BJ)": 15.3, "r²SCAN-D4": 17.4, "LC-ωPBE-D3(BJ)": 11.2}}], "B3LYP-D4_harmonic_wavenumbers_cm⁻¹": "31 49 64 86 87 111 119 123 130 139 145 155 168 172 175 199 224 247 287 295 324 333 339 342 346 389 396 404 417 499 509 531 546 550 561 572 573 736 750 812 971 974 1017 1099 1159 1340 1402 1403 1579 1585 1587 1590 1602 3058 3177 3182 3511 3520 3748 3750 3751 3795 3799 3822 3826 3827", "B3LYP-D4_atoms_Å": "Co 0.000 0.000 0.000; O 0.434 -1.509 -1.421; S 0.259 -2.967 -1.154; C 0.839 -3.793 -2.602; O -1.161 -3.299 -0.981; O 1.090 -3.395 -0.022; H 0.232 -3.462 -3.455; H 1.895 -3.531 -2.748; H 0.725 -4.873 -2.441; O -1.801 -1.016 0.506; O 0.997 -1.076 1.539; O -1.041 1.056 -1.511; O 1.798 0.994 -0.535; O -0.351 1.549 1.404; H -1.901 -1.217 1.450; H -1.847 -1.884 0.045; H 1.838 -0.687 1.827; H 1.212 -1.975 1.204; H -0.599 1.856 -1.839; H -1.244 0.528 -2.301; H 2.018 1.781 -0.011; H 1.864 1.272 -1.463; H -0.938 1.323 2.144; H -0.713 2.369 1.029", "its_clusters_with_outer_waters": [{"hydrogen_bonds_given_to_the_outer_waters": 8, "hydrogen_bonds_taken_from_them": 5, "ωB97M-V_charge_on_them_e": 0.36, "B3LYP-D4_bonds_to_the_centre_Å": {"sulfuryl O of CH₃O₃S": [2.184], "H₂O": [2.086, 2.1, 2.136, 2.147, 2.152]}, "ωB97M-V_chemical_potential_less_that_with_no_outer_waters_kJ_per_mol": -21.0}], "the_first_cluster's_B3LYP-D4_atoms_Å": "Co 0.000 0.000 0.000; O 0.822 -1.452 -1.410; S 1.106 -2.882 -1.100; C 1.736 -3.580 -2.595; O -0.146 -3.593 -0.777; O 2.123 -3.019 -0.061; H 0.973 -3.470 -3.376; H 2.654 -3.042 -2.867; H 1.949 -4.640 -2.406; O -1.451 -1.489 0.555; O 1.208 -0.847 1.560; O -1.331 0.776 -1.406; O 1.584 1.248 -0.584; O -0.632 1.443 1.442; H -1.538 -1.568 1.543; H -1.187 -2.369 0.217; H 1.658 -0.185 2.126; H 1.862 -1.500 1.252; H -1.160 1.705 -1.711; H -1.539 0.242 -2.214; H 1.854 2.009 -0.017; H 1.604 1.572 -1.516; H -1.538 1.305 1.816; H -0.619 2.370 1.072; O 0.799 -0.391 -4.012; H -0.179 -0.450 -4.079; H 0.966 -0.801 -3.139; O 1.606 1.477 3.011; H 1.529 1.572 3.972; H 0.686 1.518 2.652; O -1.925 -0.720 -3.584; H -2.710 -0.460 -4.089; H -2.111 -1.632 -3.234; O -2.390 4.574 -3.961; H -2.454 5.527 -3.788; H -3.306 4.257 -3.904; O -3.745 -0.057 -0.109; H -3.166 0.523 -0.641; H -3.124 -0.790 0.092; O 1.510 2.071 -3.200; H 2.300 2.390 -3.661; H 1.267 1.199 -3.618; O -2.326 -3.188 -2.522; H -3.119 -3.182 -1.965; H -1.586 -3.365 -1.902; O -3.133 0.906 2.372; H -3.721 1.568 2.765; H -3.533 0.641 1.505; O 2.288 3.309 1.106; H 2.218 2.769 1.928; H 3.184 3.675 1.089; O -0.373 3.922 0.449; H 0.592 3.930 0.614; H -0.469 3.778 -0.522; O -0.719 3.271 -2.196; H -1.306 3.744 -2.831; H 0.095 3.012 -2.687; O -1.882 -1.405 3.210; H -2.368 -0.554 3.109; H -1.068 -1.176 3.685"}], "run_times": ["a search by a learned potential (OrbMol-v2, with a cheap continuum), with single points by B3LYP-D4 in C-PCM water in PySCF, 4 runs (3 to 22 atoms): 18 to 286 s each on 8 vCPUs (AMD EPYC, Intel Xeon).", "relaxation of the likeliest forms by B3LYP-D4 in C-PCM water, in PySCF, 2 runs (22 atoms): 819 to 1,046 s each on 8 vCPUs (AMD EPYC, Intel Xeon).", "a search by a learned potential (OrbMol-v2, with a cheap continuum), with single points and forces by B3LYP-D4 in C-PCM water in PySCF, 2 runs (22 to 24 atoms): 264 to 718 s each on 8 vCPUs (AMD EPYC).", "relaxation of the likeliest forms by B3LYP-D4 in C-PCM water, in PySCF, 2 runs (3 to 8 atoms): 17 to 27 s each on 4 vCPUs (AMD EPYC, Intel Xeon).", "vibrations by B3LYP-D4 in C-PCM water, in PySCF, 2 runs (3 to 8 atoms): 5 to 76 s each on 4 vCPUs (AMD EPYC, Intel Xeon).", "def2-TZVPD single points in PySCF, in four functionals in SMD water, and in ωB97M-V also in C-PCM and a vacuum, 10 runs (3 to 24 atoms): 11 to 1,229 s each on 4 vCPUs (AMD EPYC, Intel Xeon).", "vibrations by B3LYP-D4 in C-PCM water, in PySCF, 4 runs (16 to 24 atoms): 251 to 1,079 s each on 16 vCPUs (AMD EPYC, Intel Xeon).", "a search of outer waters by a learned potential (OrbMol-v2, with a cheap continuum), 7 runs (44 to 60 atoms): 736 to 971 s each on 32 vCPUs (AMD EPYC, Intel Xeon).", "relaxation with outer waters by B3LYP-D4 in C-PCM water, in PySCF, 6 runs (44 to 55 atoms): 494 to 1,806 s each on 16 vCPUs (AMD EPYC, Intel Xeon).", "vibrations with outer waters by B3LYP-D4 in C-PCM water, in PySCF, 17 runs (44 to 60 atoms): 1,268 to 2,504 s each on 32 vCPUs (AMD EPYC, Intel Xeon).", "def2-TZVPD single points in PySCF, in three functionals in SMD water, 6 runs (44 to 55 atoms): 560 to 1,709 s each on 16 vCPUs (AMD EPYC).", "relaxation of the likeliest forms by B3LYP-D4 in C-PCM water, in PySCF (24 atoms): 2,420 s on 16 vCPUs (AMD EPYC).", "relaxation with outer waters by B3LYP-D4 in C-PCM water, in PySCF (60 atoms): 3,094 s on 32 vCPUs (AMD EPYC).", "def2-TZVPD single points in PySCF, in three functionals in SMD water (60 atoms): 1,408 s on 32 vCPUs (AMD EPYC)."]}